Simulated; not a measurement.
{"title": "Diffusion of Re through Ni₃Si, by Ni vacancies", "series": ["Guests in Ni₃Si, on the Ni site", "Re in silicides, on a metal's site"], "method": "Plane-wave PAW DFT in our DFT code, in a neutral periodic cell of the ideal crystal, of fixed size, at 0 K, with no zero-point energy or spin–orbit coupling. The learned potential PET-MAD-S 1.6 proposed starting structures, and gives none of the values. r²SCAN relaxed them with quicker settings: a 2×2×2 k-mesh, a smearing of 0.2 eV, coarser grids, larger cores for a host's late metals, and plane waves that fade out around 390 eV. r²SCAN's energies are single points at those structures, on a 7×7×7 mesh (interpolated from a coarser one) with that cutoff at 510 eV and a search for lower electronic and magnetic states, and are extrapolated from a smearing of 0.1 eV to none. PBEsol, RPBE and optB86b-vdW gave single points on the coarse mesh, with spin only where r²SCAN has moments and with those structures stretched to each one's own lattice, and take r²SCAN's correction for the mesh.", "search": "The potential found 8 forms and tried 37 paths between them. r²SCAN then made 9 relaxations, screened the saddles that could matter by single points, and made 3 climbing-image elastic bands, from bent starts. No saddle's vibrations were calculated. The search allows one vacancy, within 4.5 Å of the guest, and at most one host atom on a wrong site, so it leaves out clusters of vacancies. This is diffusion through the perfect lattice, while in a real film grain boundaries are often much faster.", "definitions": "The migration barrier is the highest saddle of the lowest path found on which the guest can travel without end, over the defect's lowest form. The pair has to travel as a whole, so the vacancy must also get round the guest, or leave it and come back. A binding energy is positive where the two attract. The activation energies are the highest saddle over the lone guest on its site, with and without the cost of making the vacancy, and hold at low temperature while few guests are paired. But where a vacancy costs less than the binding energy, most guests on these sites are paired in equilibrium, so the one with equilibrium vacancies counts from the pair, and equals the migration barrier. Clusters aren't allowed for. A guest that prefers another sort of site has to pay that difference too. A removed host atom goes to a reservoir at either of two limits. Each is where the host meets that pure element (face-centred cubic Ni; diamond-cubic Si) or, if that comes first, where the other element's vacancies cost nothing. Each method has its own limits, which are named as in r²SCAN. These are outer bounds, which ignore antisites, the host's other compounds and any that the guest would form. A relaxation volume is by how much the defect would swell a free crystal, and directions are on the conventional cell's three axes.", "known_errors": "Against measurements, the main method's activation energies with equilibrium vacancies, taken at a pure element's chemical potential or midway between the two and not at these records' narrower limits, were 51% off on average (2.25 eV, and at worst 101% too high, for Mo in MoSi₂) for 10 cases in TiC, ZrC, NbC, NiAl, MoSi₂, TiSi₂, CoSi₂ and TiN, and 9 were too high. That misses our mark for the values. The other functionals erred alike. The cell's size and the search's limits explain a part. The rest, which wasn't tested, is probably that real samples are off stoichiometry, and diffuse by clusters of defects or along boundaries. So diffusion in a real film may be many decades faster. The barrier wasn't checked apart from the other terms. In tests, a final mesh 1.6 times as dense moved 9 barriers by 0.01 eV on average (0.4% of their size, and 0.03 eV at most), and 21 vacancies' formation energies by 0.03 eV on average (1.4% of their size, and 0.13 eV at most). Cells of twice the size moved 14 barriers by 0.09 eV on average (3.0% of their size, and 0.39 eV at most), and 12 vacancies' formation energies by 0.07 eV on average (2.3% of their size, and 0.29 eV at most). VASP in our DFT code's place moved 7 barriers by 0.01 eV on average (0.3% of their size, and 0.02 eV at most), and 4 vacancies' formation energies by 0.01 eV on average (0.3% of their size, and 0.02 eV at most). The search can miss a lower path or form. Of 53 routes that a test searched again, twice as hard and with other potentials, 4 ended with a saddle or a resting form over 0.1 eV lower, and 2 with one that much higher, by up to 23% of the barrier. Binding energies are less sure in proportion. The denser mesh moved 7 of them by 0.03 eV on average (9% of their size, and 0.06 eV at most), and the larger cells moved 10 by 0.04 eV (10%, and 0.14 eV at most).", "host": {"name": "Ni₃Si", "structure": "Cu₃Au type", "space_group": "Pm-3m (221)", "r²SCAN lattice constants, Å": [3.464, 3.464, 3.464], "r²SCAN bulk modulus, GPa": 240, "supercell": "108 sites, at least 10.39 Å from their images", "formation energy, eV per atom": {"r²SCAN": -0.43, "PBEsol": -0.53, "RPBE": -0.43, "optB86b-vdW": -0.45}, "r²SCAN mean Bader charges, e": {"Ni": -0.16, "Si": 0.47}, "r²SCAN chemical potentials, in eV from the pure elements'": {"Ni-rich": {"Ni": 0.0, "Si": -1.74}, "Si-rich": {"Ni": -0.58, "Si": 0.0}}}, "values": {"migration barrier, eV": {"r²SCAN": 1.2, "PBEsol": 1.16, "RPBE": 1.06, "optB86b-vdW": 1.07}, "vacancy's formation energy, eV": {"against pure Ni": {"r²SCAN": 1.57, "PBEsol": 1.7, "RPBE": 1.43, "optB86b-vdW": 1.56}, "Ni-rich": {"r²SCAN": 1.57, "PBEsol": 1.7, "RPBE": 1.43, "optB86b-vdW": 1.56}, "Si-rich": {"r²SCAN": 0.99, "PBEsol": 1.0, "RPBE": 0.86, "optB86b-vdW": 0.96}}, "activation energy with equilibrium vacancies, eV": {"Ni-rich": {"r²SCAN": 2.58, "PBEsol": 2.68, "RPBE": 2.31, "optB86b-vdW": 2.45}, "Si-rich": {"r²SCAN": 2.0, "PBEsol": 1.98, "RPBE": 1.74, "optB86b-vdW": 1.85}}, "binding energy of the lowest pair, eV": {"r²SCAN": 0.19, "PBEsol": 0.18, "RPBE": 0.18, "optB86b-vdW": 0.18}, "activation energy at a fixed concentration of vacancies, eV": {"r²SCAN": 1.01, "PBEsol": 0.98, "RPBE": 0.88, "optB86b-vdW": 0.89}, "r²SCAN binding energy of a pair 4.24 Å apart, partly with the quicker settings, eV": 0.0, "the path's highest hop that moves the guest": {"in which": "the guest moves 1.99 Å", "its top over the lowest pair, eV": {"r²SCAN": 1.17, "PBEsol": 1.1, "RPBE": 1.06, "optB86b-vdW": 1.02}}, "directions": "That barrier is for travel in all three dimensions.", "agreement": "r²SCAN, PBEsol, RPBE and optB86b-vdW put the migration barrier from 1.06 to 1.20 eV, a spread of 12% of r²SCAN's value."}, "rates": {"about": "Each is log₁₀ of a rate in s⁻¹, as ν exp(−E/kT) with that functional's energy. ν is 4.3 THz, the frequency in a sine-shaped well of the limiting hop's r²SCAN height, length and mass. That leaves out the entropy and the number of equivalent hops, which can add two or more decades, and an error of 0.1 eV is 0.75 decades at 400 °C.", "one pair's passages over the highest saddle": {"100 °C": {"r²SCAN": -3.6, "PBEsol": -3.0, "RPBE": -1.7, "optB86b-vdW": -1.8}, "400 °C": {"r²SCAN": 3.6, "PBEsol": 4.0, "RPBE": 4.7, "optB86b-vdW": 4.6}, "800 °C": {"r²SCAN": 7.0, "PBEsol": 7.2, "RPBE": 7.7, "optB86b-vdW": 7.6}}}, "the lowest form, in r²SCAN": {"form": "The guest is on a site of Ni, 0.04 Å from its centre. Empty site: Ni (3.4 Å from the guest).", "guest's nearest atoms' distances, Å": {"Ni": [2.51, 2.51, 2.51, 2.51, 2.53, 2.53, 2.53, 2.53], "Si": [2.51, 2.51, 2.51, 2.51]}, "guest's Bader charge, e": -0.23, "guest's Bader volume, Å³": 15.1, "guest's moment, μB": 0.37, "relaxation volume, Å³": 3.2, "atoms around the guest (x y z from it, Å)": "Ni 0.00 -1.73 1.81; Ni 1.73 0.00 1.81; Ni -1.73 0.00 1.81; Ni 0.00 1.73 1.81; Si -1.78 1.78 -0.03; Si 1.78 1.78 -0.03; Si -1.78 -1.78 -0.03; Si 1.78 -1.78 -0.03; Ni 1.75 0.00 -1.83; Ni -1.75 0.00 -1.83; Ni 0.00 -1.75 -1.83; Ni 0.00 1.75 -1.83; Ni 3.42 0.00 -0.03; Ni 0.00 3.42 -0.03; Ni -3.42 0.00 -0.03; Ni 0.00 -3.42 -0.04"}, "the highest saddle, in r²SCAN": {"on a hop in which": "an atom of Ni moves 2.26 Å", "that atom's nearest atoms' distances, Å": {"Si": [2.23, 2.23], "Ni": [2.32, 2.32, 2.64, 2.66, 2.78], "Re": [2.53]}, "guest's nearest atoms' distances, Å": {"Ni": [2.45, 2.45, 2.48, 2.48, 2.53, 2.54, 2.54, 2.54], "Si": [2.54, 2.54, 2.57, 2.58]}, "guest's Bader charge, e": -0.07, "guest's Bader volume, Å³": 14.9, "guest's moment, μB": 0.29, "relaxation volume, Å³": 4.9, "atoms around the guest (x y z from it, Å)": "Ni 0.03 -1.76 -1.71; Ni 0.02 1.76 -1.71; Ni -1.76 0.00 -1.75; Ni 1.75 0.00 1.76; Ni 2.40 0.00 -0.80; Ni -0.02 -1.75 1.83; Ni -0.02 1.75 1.83; Si -1.81 -1.77 0.06; Si -1.81 1.77 0.06; Ni -1.76 0.00 1.83; Si 1.71 1.92 0.11; Si 1.71 -1.92 0.11; Ni 0.09 0.00 -3.36; Ni -3.46 0.00 0.05; Ni -0.04 -3.47 0.07; Ni -0.04 3.47 0.07"}, "path": {"about": "Energies here are r²SCAN's with the quicker settings, over form A, which is the lowest with the final ones. These hops can be repeated without end, and each round advances the guest by 2.45 Å along [0 1 -1] on average.", "forms": {"A": {"energy, eV": 0.0, "form": "The guest is on a site of Ni, 0.04 Å from its centre. Empty site: Ni (3.4 Å from the guest)."}, "B": {"energy, eV": 0.05, "form": "The guest is on a site of Ni, 0.24 Å from its centre. Empty site: Ni (2.2 Å from the guest)."}, "C": {"energy, eV": 0.12, "form": "The guest is on a site of Ni, 0.0 Å from its centre. Empty site: Ni (3.5 Å from the guest)."}}, "hops": [{"from": "A", "to": "B", "in which": "an atom of Ni moves 2.26 Å", "top, eV": 0.82}, {"from": "B", "to": "C", "in which": "an atom of Ni moves 2.26 Å", "top, eV": 1.18}, {"from": "C", "to": "B", "in which": "an atom of Ni moves 2.26 Å", "top, eV": 1.18}, {"from": "B", "to": "B", "in which": "the guest moves 1.99 Å", "top, eV": 1.24}, {"from": "B", "to": "A", "in which": "an atom of Ni moves 2.26 Å", "top, eV": 0.82}]}, "run_times": ["r²SCAN relaxation of the perfect supercell, in our DFT code (108 atoms): 38 s on 16 vCPUs (AMD EPYC).", "r²SCAN single points at the full cutoff, on the fine mesh with a search for lower electronic states, and on the coarse mesh, in our DFT code, 7 runs (107 to 108 atoms): 37 to 80 s each on one H100.", "single points in PBEsol, RPBE, optB86b-vdW, in our DFT code, 4 runs (107 to 108 atoms): 24 to 83 s each on one H100.", "relaxations of a reference crystal or molecule in each functional, in our DFT code, 8 runs (1 to 8 atoms): 6 to 20 s each on 8 vCPUs (AMD EPYC).", "a search for forms and paths with the learned potential PET-MAD-S 1.6, which only proposes structures (107 atoms): 375 s on 8 vCPUs (Intel Xeon).", "a stretch of the search for the lowest path, which is many r²SCAN relaxations and elastic bands, in our DFT code (107 atoms): 185 s on one H100.", "a search for single sites' forms with the learned potential PET-MAD-S 1.6, which only proposes structures, 2 runs (107 to 108 atoms): 92 to 270 s each on 4 vCPUs (AMD EPYC, Intel Xeon).", "r²SCAN relaxations of one site, in our DFT code, 2 runs (107 to 108 atoms): 102 to 187 s each on 8 vCPUs (AMD EPYC, AMD EPYC 9755)."]}